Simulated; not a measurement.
{"formula": "C20H30Br2Th", "space_group": "Fmm2", "property": "effective masses", "method": {"name": "r²SCAN+rVV10 without spin–orbit coupling or phonons, as the bare bands' conductivity masses, averaged over each edge's carriers at 300 K", "program": "The DFT code and BoltzTraP2 26.3.1"}, "notes": ["A carrier's mass is the harmonic mean over directions.", "The distance to the next band is the least at one k-point, among the states within 0.1 eV of the edge.", "A density-of-states mass gives the effective density of states at 300 K, and can lie under the conductivity mass where a band isn't parabolic.", "Values are capped at 50 mₑ. A heavier mass is only rough, and the interpolation's noise can make it far too light.", "In reality an actinide's 5f bands are much changed by spin–orbit coupling and by correlation, which are left out, so the figures for any edge that is made of them are only a rough guide.", "Coordinates of k are in the reciprocal axes of the conventional cell.", "The remaining notes are on the crystal's structure and ground state.", "In a crystal of molecules, the gap in r²SCAN+rVV10 was typically 35 to 45% narrower than by G₀W₀ in our tests."], "caution": "Some of these results are doubtful; see the notes after them.", "values": {"electron_mass_mₑ": 41, "electron_masses_by_direction_mₑ": {"along a": 21, "along c": "over 50", "along b": "over 50"}, "electron_density_of_states_mass_mₑ": 18, "effective_density_of_conduction_states_at_300_K_per_cm3": 1.9e+21, "conduction_bottom_at": "Γ", "distance_to_the_next_conduction_band_eV": 0.07, "hole_mass_mₑ": 5.5, "hole_masses_by_direction_mₑ": {"along b": 3.6, "along a": 4.1, "along c": "over 50"}, "hole_density_of_states_mass_mₑ": 7.6, "effective_density_of_valence_states_at_300_K_per_cm3": 5.2e+20, "valence_top_at": "near k = (0, 0, 0.42)", "distance_to_the_next_valence_band_eV": 0.09}, "structure": {"cell": {"a": 14.859, "b": 17.413, "c": 8.083}, "sites": [["Th", "4a", 0, 0, -0.0017], ["C", "8c", 0, 0.1585, 0.0257], ["C", "8c", 0, 0.1895, 0.1984], ["C", "16e", 0.0479, 0.1136, 0.7725], ["C", "16e", 0.0773, 0.1418, 0.9285], ["C", "16e", 0.1076, 0.1001, 0.6268], ["C", "16e", 0.1727, 0.1609, 0.9692], ["H", "8c", 0, 0.2523, 0.1991], ["H", "16e", 0.0593, 0.1707, 0.2673], ["H", "16e", 0.0743, 0.0673, 0.5296], ["H", "16e", 0.1275, 0.1553, 0.5724], ["H", "16e", 0.1698, 0.0702, 0.6588], ["H", "16e", 0.1836, 0.1669, 0.1021], ["H", "16e", 0.1905, 0.2157, 0.9108], ["H", "16e", 0.22, 0.1178, 0.9234], ["Br", "8d", 0.1463, 0, 0.2214]], "relaxed_in": "r²SCAN+rVV10", "starting_structure": "a measured one from the Crystallography Open Database"}, "ground_state": {"method": "r²SCAN+rVV10", "program": "dft", "energy_above_hull_meV_per_atom": 60, "magnetic_order": "none"}, "notes_on_the_results": {"notes": ["Electrons, whose edge lies at Γ: 20.8 mₑ along a, 51 along c and 190 along b, with a harmonic mean of 41.2. Their density-of-states mass, with all bands and valleys, is 18.0 mₑ. At the edge's own wavevector, the next band lies 0.15 eV higher. Among the states within 0.1 eV of the edge, that vertical distance falls to about 0.07 eV.", "Holes, whose edge lies at a point near k = (0, 0, 0.42): 3.56 mₑ along b, 4.07 along a and 66 along c, with a harmonic mean of 5.54. Their density-of-states mass, with all bands and valleys, is 7.56 mₑ. At the edge's own wavevector, the next band lies 0.33 eV lower. Among the states within 0.1 eV of the edge, that vertical distance falls to about 0.09 eV.", "HSE06 puts the conduction bottom near k = (0, 0, 0.51), so the electrons' masses may differ from these.", "HSE06 puts the valence top near k = (0, 0, 0.51), so the holes' masses may differ from these.", "With spin–orbit coupling the conduction bottom is at a point near k = (0.29, 0.04, 0.29), so the electrons' masses may differ from these."], "on_the_method": {"known_error": "We have no test on crystals of molecules or on bands as narrow as its electrons' and holes', whose masses depend strongly on the functional, and whose real carriers often hop as small polarons."}}, "run_times": {"this_property": ["r²SCAN+rVV10 single point with band energies, 5 runs (53 atoms, 3×3×3 k-mesh): from 12 s (bands at 1 k-point) to 98 s (bands at 320 k-points) on 16 vCPUs, summing to 3.6 min.", "BoltzTraP2, band interpolation and Boltzmann transport (53 atoms, 9 bands, 153 irreducible k-points): 4 s on 4 vCPUs (AMD EPYC).", "Together these used 58 vCPU-minutes."]}}